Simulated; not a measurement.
{"formula": "La3InSe6", "space_group": "Cmc2_1", "property": "spin–orbit splittings at the band edges", "method": {"name": "r²SCAN with spin–orbit coupling", "program": "dft", "known_error": "In our tests on 11 semiconductors with no atom heavier than tellurium, r²SCAN's split-off energies were typically 5% under the measured ones (in Carrier and Wei, arXiv:cond-mat/0403409), while its gaps are usually too narrow, and its spin splittings have had only one test against measurement (Sakano et al., arXiv:1205.3005)."}, "notes": ["The bands, and so the gap, were made self-consistent with spin–orbit coupling, with no atom moved.", "Coordinates of k are in the reciprocal axes of the conventional cell.", "The remaining notes are on the crystal's structure and ground state.", "The gap in r²SCAN+rVV10 is typically 20 to 30% too narrow, by our tests."], "caution": "Some of these results are doubtful; see the notes after them.", "values": {"r²SCAN_gap_without_the_coupling_eV": 2.12, "r²SCAN_gap_with_the_coupling_eV": 2.05, "valence_top_at": "Γ", "conduction_bottom_at": "near k = (0.04, 0, 0.4)", "valence_spin_splitting_meV": 0, "valence_spin_splitting_coefficient_α_eV_Å": 0.05, "conduction_spin_splitting_meV": 1}, "structure": {"cell": {"a": 11.665, "b": 14.487, "c": 7.104}, "sites": [["La", "4a", 0, 0.0991, 0], ["La", "8b", 0.1852, 0.4011, 0.0869], ["In", "4a", 0, 0.3006, 0.6232], ["Se", "4a", 0, 0.2793, 0.2651], ["Se", "4a", 0, 0.4656, 0.7785], ["Se", "8b", 0.1617, 0.0293, 0.2925], ["Se", "8b", 0.1713, 0.2331, 0.8114]], "relaxed_in": "r²SCAN+rVV10", "starting_structure": "a calculated one from the Open Quantum Materials Database"}, "ground_state": {"method": "r²SCAN+rVV10", "program": "dft", "energy_above_hull_meV_per_atom": 29, "magnetic_order": "none"}, "notes_on_the_results": {"notes": ["Without the coupling, the valence edge at Γ has three levels within 194 meV. With it, the second pair of levels there lies 163 meV lower than the first, and the third 328 meV lower. The closest fit to one threefold level has a split-off energy of 203 meV. That doesn't count as a value, since without the coupling another level lies only 172 meV beyond them, and may be among those pairs.", "Without the coupling, the conduction edge isn't a threefold level that lies clear of the other bands, so it gets no split-off energy.", "Spins at the valence edge: the band's two branches lie within 1 meV of each other. Near Γ they part by 2αk, with a linear coefficient α of 0.05 eV Å along [1 0 0] and next to nothing across it. The spins keep mostly to one axis, along [0 1 0]. Their component along it makes up 100% of their squared length, with each direction of k weighted by its splitting squared. Rashba's pattern makes up 47% of the spins' squared length, with the same weights.", "Spins at the conduction edge: the band's two branches lie within 1 meV of each other. The edge lies 0.095 Å⁻¹ from the zone-boundary point k = (0, 0, 0.5), where time reversal makes them meet, and 61 meV lower than the band there. That is more than the splitting, so the edge has been moved by something else, and no linear coefficient describes it.", "The remaining notes are on the crystal's structure and ground state.", "The crystal lies 29 meV per atom above another structure of this formula, one built by analogy with a form of Pr₃InSe₆, in space group Pnnm."]}, "run_times": {"this_property": ["r²SCAN single point, 2 runs (20 atoms): 22 s (16 k-points) and 56 s (64 k-points) on 4 vCPUs (AMD EPYC).", "r²SCAN single point with band energies, 2 runs (20 atoms, 16 k-points): 20 s (bands at 24 k-points) and 29 s (bands at 46 k-points) on 16 vCPUs (AMD EPYC).", "r²SCAN+SOC single point with band energies (20 atoms, 16 k-points, with a search for the band edges over many further k-points): 4.0 min on 16 vCPUs (AMD EPYC).", "Together these used 83 vCPU-minutes."]}}